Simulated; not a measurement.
{"formula": "SrZnSnF6", "space_group": "P312", "property": "electronic permittivity and Born charges", "method": {"name": "HSE06 perturbation theory, with the ions held, on the structure from r²SCAN", "program": "dft", "known_error": "In our tests of HSE06 on 19 crystals without moments, the electronic permittivity was typically 2% from the measured one, and at worst 35% too low."}, "notes": ["The indices and the reflectance, at normal incidence, hold well below the gap and above the vibrations, and the polarisability is by Clausius and Mossotti's relation. A single permittivity is a mean over directions, and the single index and the reflectance follow from the mean electronic permittivity. The principal indices are listed lowest first, and the birefringence is their spread.", "Tensors have x along a and y in the plane of a and b, and a Born tensor is that of the atom at its site's listed position, with a row for each direction of the field.", "The values leave out spin–orbit coupling.", "The remaining notes are on the crystal's structure and ground state.", "The gap of a halide in r²SCAN is typically 25 to 35% too narrow, by our tests."], "caution": "Some of these results are doubtful; see the notes after them.", "values": {"electronic_permittivity": 2.54, "refractive_index": 1.59, "principal_refractive_indices": [1.586, 1.599, 1.599], "birefringence": 0.013, "reflectance_below_the_gap": 0.052, "electronic_polarisability_Å3_per_formula_unit": 11.8, "electronic_permittivity_tensor": [[2.56, 0, 0], [0, 2.56, 0], [0, 0, 2.52]], "born_charges_e": [{"site": "Sr", "mean": 2.5, "tensor": [[2.66, 0, 0], [0, 2.66, 0], [0, 0, 2.19]]}, {"site": "Zn", "mean": 2.45, "tensor": [[2.47, 0, 0], [0, 2.47, 0], [0, 0, 2.41]]}, {"site": "Sn", "mean": 3.11, "tensor": [[3.11, 0, 0], [0, 3.11, 0], [0, 0, 3.13]]}, {"site": "F", "mean": -1.34, "tensor": [[-1.67, -0.16, 0.78], [-0.09, -1.08, 0.07], [0.79, 0.11, -1.29]]}]}, "structure": {"cell": {"a": 5.808, "c": 4.974}, "sites": [["Sr", "1a", 0, 0, 0], ["Zn", "1c", "1/3", "2/3", 0], ["Sn", "1f", "2/3", "1/3", 0.5], ["F", "6l", 0.0329, 0.3791, 0.2282]], "relaxed_in": "r²SCAN", "starting_structure": "a calculated one from the Alexandria database"}, "ground_state": {"method": "r²SCAN", "program": "dft", "energy_above_hull_meV_per_atom": 151, "magnetic_order": "none"}, "notes_on_the_results": {"notes": ["The structure's stability wasn't tested in HSE06. In r²SCAN a vibration at Γ is imaginary, at 79i cm⁻¹."]}, "run_times": {"this_property": ["HSE06 single point (9 atoms, 3×3×3 k-mesh): 9 s on 16 vCPUs (Intel Xeon).", "HSE06 DFPT permittivity and Born charges with their ground state (9 atoms, 3×3×3 k-mesh, further k-points of its own for the field's response): 44 s on 16 vCPUs (Intel Xeon).", "Together these used 14 vCPU-minutes."]}}